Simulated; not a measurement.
{"formula": "Y4Fe4Al", "space_group": "C2/m", "property": "magnetic moments under pressure", "method": {"name": "r²SCAN, from cells of slightly less and more volume with the shape and atoms relaxed, at 0 K", "program": "dft", "known_error": "In our tests of r²SCAN on three strongly magnetic metals, the net moment's fall with pressure was within 12% of the measured one in two of them, but three times too small in YFe₂, and in 29 crystals whose d ln m/d ln V was 1 or more, another meta-GGA found no magnetic order in half, and typically differed by a factor of two in the rest."}, "notes": ["The remaining notes are on the crystal's structure and ground state.", "r²SCAN puts the magnetic metals Cr, Fe and Co too low in energy beside many of their compounds, so one that has been made can seem unstable, most of all where that element is among its competing phases.", "r²SCAN can give a metal moments that are too large, or that the real one lacks, and can choose the wrong order."], "values": {"log_moment_slope_with_log_volume": 0.96, "hydrostatic_bulk_modulus_GPa": 66.5}, "structure": {"cell": {"a": 10.561, "b": 4.217, "c": 9.021, "beta": 110.01}, "sites": [["Y", "4i", 0.112, 0, 0.3814], ["Y", "4i", 0.2377, 0, 0.8406], ["Fe", "4i", 0.4102, 0, 0.3809], ["Fe", "4i", 0.4693, 0, 0.1398], ["Al", "2a", 0, 0, 0]], "relaxed_in": "r²SCAN", "starting_structure": "a calculated one from the Open Quantum Materials Database"}, "ground_state": {"method": "r²SCAN", "program": "dft", "energy_above_hull_meV_per_atom": 124, "magnetic_order": "antiferromagnetic"}, "notes_on_the_results": {"notes": ["With 2% less and more volume (steps of 0.02 in ln V), and the shape and atoms relaxed, in the same magnetic order, the pressure changes by +1.37 and −1.29 GPa, which is a bulk modulus of 66.5 GPa. Each 1% of volume changes a by 0.38%, b by 0.21% and c by 0.40%, and the angles too.", "The integral of the spin density's size, which is 1.49 μB per atom, changes by −2.00% when squeezed and by +1.84% when stretched, so d ln m/d ln V is 0.96."]}, "run_times": {"this_property": ["r²SCAN relaxation in a fixed cell, 9 runs (18 atoms, 240 k-points, spin-polarised): from 32 s (2 steps) to 99 s (4 steps) on 16 vCPUs, summing to 10 min."]}}